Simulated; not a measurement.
{"formula": "LaMgPd4Sn2", "space_group": "R-3m", "property": "relaxed structure and formation energy", "method": {"name": "r²SCAN", "program": "dft", "known_error": "On alloys and other crystals with few anions or none in our tests, it missed measured formation enthalpies by 0.05 eV per atom and volumes by 1.5% on average. Its competing phases and elements may have used any of our builds. Put on one zero, their energies agreed within 0.13 meV per atom in nine of ten, but about one magnetic run in fifty ended in another state."}, "notes": ["A learned potential took the relaxation's first steps, and DFT finished it. No distortion of lower symmetry was looked for, except any that an order of spins or orbitals brings, so the crystal may be unstable against one.", "The values with spin–orbit coupling rest on a further run, with no atom moved. All the others leave it out.", "The hull is built from a list of measured and predicted phases of these elements, in the same method. Most of those were relaxed by a learned potential and then loosely by DFT, which in a few left the potential's cell as it was.", "In our tests the cohesive energies of 22 transition metals missed by 0.4 eV per atom on average, and a compound carries its elements' errors in proportion.", "The states at the Fermi level are averaged over about 0.1 eV.", "A label such as Pd1 counts that element's sites, in the structure's order.", "Our list of phases has no other structure of this formula, so none was compared.", "r²SCAN puts grey tin, the reference for Sn, about 0.1 eV per atom too far below white tin, the metal (against the real difference in Mehl et al., arXiv:2010.07168). So a metal's formation energy can be about 0.1 eV too high for each Sn atom, as our fit to measured intermetallics also finds, with a wide scatter. That changes its energy above the hull only where elemental Sn is a competing phase."], "values": {"formation_energy_eV_per_atom": -0.752, "energy_above_hull_meV_per_atom": 41, "cohesive_energy_eV_per_atom": 4.32, "band_gap_eV": 0.0, "states_at_fermi_level_per_eV_per_atom": 0.5, "unenhanced_sommerfeld_coefficient_mJ_per_K2_per_mol_of_atoms": 1.18, "density_g_per_cm3": 8.73, "volume_Å3_per_atom": 19.65, "magnetic_order": "none", "formation_energy_with_spin_orbit_eV_per_atom": -0.747, "band_gap_with_spin_orbit_eV": 0.0, "states_at_fermi_level_with_spin_orbit_per_eV_per_atom": 0.5, "dimensions_of_bonding": 3, "is_polar": false, "nearest_neighbours_Å": {"Mg–Pd": 2.63, "Pd–Sn": 2.69, "La–Pd": 3.18}, "neighbours": {"La": "8 Pd (6 at 3.18 and 2 at 3.59 Å) and 6 Sn at 3.60 Å", "Mg": "8 Pd (2 at 2.63 and 6 at 2.74 Å) [cube]", "Pd1": "3 Mg at 2.74 Å, 4 Sn (1 at 2.81 and 3 at 2.84 Å), 6 Pd (3 at 3.11 and 3 at 3.16 Å) and 1 La at 3.59 Å", "Pd2": "1 Mg at 2.63 Å, 3 Sn at 2.69 Å, 3 Pd at 3.16 Å and 3 La at 3.18 Å", "Sn": "7 Pd (3 at 2.69, 1 at 2.81 and 3 at 2.84 Å), 3 Mg at 3.27 Å and 3 La at 3.60 Å"}, "lowest_mixture_of_other_formulas": [{"formula": "LaPd2Sn2", "space_group": "P4/nmm", "share_of_atoms": 0.312, "formation_energy_eV_per_atom": -0.861, "structure_is_by_analogy": true}, {"formula": "LaPd2Sn", "space_group": "Pnma", "share_of_atoms": 0.25, "formation_energy_eV_per_atom": -0.9, "structure_is_from": "Alexandria"}, {"formula": "Mg2Pd5Sn", "space_group": "Pbam", "share_of_atoms": 0.25, "formation_energy_eV_per_atom": -0.673, "structure_is_from": "Alexandria"}, {"formula": "Mg2Pd3Sn", "space_group": "P-3m1", "share_of_atoms": 0.188, "formation_energy_eV_per_atom": -0.695, "structure_is_from": "Alexandria"}], "energy_above_that_mixture_meV_per_atom": 41}, "structure": {"cell": {"a": 4.523, "c": 26.617}, "sites": [["La", "3a", 0, 0, 0], ["Mg", "3b", 0, 0, 0.5], ["Pd", "6c", 0, 0, 0.135], ["Pd", "6c", 0, 0, 0.4013], ["Sn", "6c", 0, 0, 0.2405]], "relaxed_in": "r²SCAN", "before_relaxation": {"source": "a calculated one from the Alexandria database", "space_group": "R-3m", "cell": {"a": 4.577, "c": 26.351}, "sites": [["La", "3a", 0, 0, 0], ["Mg", "3b", 0, 0, 0.5], ["Pd", "6c", 0, 0, 0.1337], ["Pd", "6c", 0, 0, 0.3996], ["Sn", "6c", 0, 0, 0.2414]]}}, "notes_on_the_results": {"notes": ["The formation energy is relative to double hcp La, hcp Mg, fcc Pd (ferromagnetic in r²SCAN, unlike the real metal; the moments lower that metal by about 10 meV per Pd atom) and grey Sn.", "No lower state came from starting with parallel spins."]}, "run_times": {"relaxation_and_ground_state": ["The learned potential PET-MAD, first guess at the structure, which DFT may not use (8 atoms): 14 s on 4 vCPUs (AMD EPYC).", "r²SCAN single point, 5 runs (8 atoms): from 7 s (256 k-points, light settings) to 16 s (722 k-points) on 4 vCPUs (AMD EPYC), summing to 62 s.", "r²SCAN relaxation (8 atoms, 256 k-points, 6 steps): 21 s on 4 vCPUs (AMD EPYC).", "r²SCAN relaxation (8 atoms, 722 k-points, 5 steps): 14 s on 16 vCPUs (AMD EPYC).", "r²SCAN single point with band energies (8 atoms, 338 k-points, bands at 156 k-points): 9 s on 16 vCPUs (AMD EPYC).", "r²SCAN single point with density of states (8 atoms, 196 k-points, 1,568-point k-mesh for the density of states): 8 s on 16 vCPUs (AMD EPYC).", "r²SCAN+SOC single point with density of states (8 atoms, 196 k-points, 1,568-point k-mesh for the density of states): 26 s on 16 vCPUs (AMD EPYC).", "Together these used 22 vCPU-minutes."]}}